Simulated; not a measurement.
{"formula": "ZnMn3F8", "space_group": "C222", "property": "relaxed structure and formation energy", "method": {"name": "r²SCAN+U (U = 1.7 eV on Mn)", "program": "dft", "known_error": "On oxides and halides with a U in our tests, it missed measured formation enthalpies by 0.03 eV per atom and volumes by 1% on average. Its competing phases and elements may have used one too. Put on one zero, their energies agreed within 0.13 meV per atom in nine of ten, but about one magnetic run in fifty ended in another state."}, "notes": ["A learned potential took the relaxation's first steps, and DFT finished it. No distortion of lower symmetry was looked for, except any that an order of spins or orbitals brings, so the crystal may be unstable against one.", "The hull is built from a list of measured and predicted phases of these elements, in the same method. Most of those were relaxed by a learned potential and then loosely by DFT, which in a few left the potential's cell as it was.", "The energies of the metals with a U, and of O₂, F₂ and Cl₂, each have a shift that is fitted to measured formation enthalpies.", "In our tests on fluorides of Cr and Co, the method favoured the metal's higher valence by about 0.2 eV per metal atom, which bears on the energy above the hull.", "A label such as Mn1 counts that element's sites, in the structure's order.", "The formation energy is relative to hcp Zn, Mn's fitted energy and F₂'s fitted energy.", "Our list of phases has no other structure of this formula, so none was compared.", "In our tests on five chlorides and bromides, the gap in r²SCAN with a U was up to 1.5 eV too narrow. We have tested no fluoride, whose gap may be several eV too narrow.", "r²SCAN+U can choose the wrong magnetic order, or give one to a crystal that really has none."], "caution": "Some of these results are doubtful; see the notes after them.", "values": {"formation_energy_eV_per_atom": -2.784, "energy_above_hull_meV_per_atom": 82, "band_gap_eV": 3.43, "gap_is_direct": false, "least_direct_gap_eV": 3.45, "density_g_per_cm3": 3.63, "volume_Å3_per_atom": 14.56, "magnetic_order": "ferrimagnetic", "kind_of_order_is_decided_in_this_method": false, "net_moment_μB_per_formula_unit": 5.0, "dimensions_of_bonding": 3, "is_polar": false, "nearest_neighbours_Å": {"Zn–F": 2.03, "Mn–F": 2.11}, "neighbours": {"Zn": "6 F (4 at 2.03 and 2 at 2.06 Å) [ZnF₆ octahedron, angles 80 to 100°]", "Mn1": "6 F (4 at 2.11 and 2 at 2.13 Å) [MnF₆ octahedron, angles 80 to 103°]", "Mn2": "6 F (2 at 2.13 and 4 at 2.15 Å) [MnF₆ octahedron, angles 76 to 103°]", "F1": "1 Zn at 2.06 Å and 2 Mn at 2.13 Å", "F2": "3 Mn (1 at 2.13 and 2 at 2.15 Å)", "F3": "1 Zn at 2.03 Å and 2 Mn at 2.11 and 2.15 Å"}, "shortest_distances_of_other_pairs_Å": {"Zn–Mn": 3.12, "Mn–Mn": 3.27}, "lowest_mixture_of_other_formulas": [{"formula": "MnF2", "space_group": "P4_2/mnm", "share_of_atoms": 0.75, "formation_energy_eV_per_atom": -2.953, "structure_is_from": "the Materials Project"}, {"formula": "ZnF2", "space_group": "P4_2/mnm", "share_of_atoms": 0.25, "formation_energy_eV_per_atom": -2.605, "structure_is_from": "the Materials Project"}], "energy_above_that_mixture_meV_per_atom": 82}, "structure": {"cell": {"a": 5.61, "b": 9.978, "c": 6.242}, "sites": [["Zn", "2a", 0, 0, 0], ["Mn", "2d", 0, 0, 0.5], ["Mn", "4k", 0.25, 0.25, 0.2466], ["F", "4g", 0, 0.2066, 0], ["F", "4h", 0, 0.2136, 0.5], ["F", "8l", 0.2346, 0.0348, 0.2411]], "relaxed_in": "r²SCAN+U (U = 1.7 eV on Mn)", "before_relaxation": {"source": "a calculated one from the Alexandria database", "space_group": "C222", "cell": {"a": 5.685, "b": 10.15, "c": 6.327}, "sites": [["Zn", "2a", 0, 0, 0], ["Mn", "2d", 0, 0, 0.5], ["Mn", "4k", 0.25, 0.25, 0.2468], ["F", "4g", 0, 0.2071, 0], ["F", "4h", 0, 0.2129, 0.5], ["F", "8l", 0.235, 0.0361, 0.2424]]}}, "notes_on_the_results": {"notes": ["Through its 6 F, Zn shares edges with 6 Mn. Through its 6 F, Mn1 shares edges with 2 Zn and 4 Mn. Through its 6 F, Mn2 shares edges with 2 Zn and 2 Mn, and corners with 4 Mn (Mn–F–Mn 156 to 161°).", "The magnetic order is undecided, since the lowest states are too close to rank with confidence.", "The gap depends on the order: in r²SCAN+U and on the same k-points, another state, with opposed spins and no net moment, has a gap that is 0.13 eV wider.", "Occupations of the d shells' natural orbitals, out of 1 for each spin, with U = 1.7 eV on Mn: Mn1, majority 1.00 × 5 and minority 0.07 × 2, 0.03, 0.02 × 2; Mn2, majority 1.00 × 3, 0.99 × 2 and minority 0.07 × 2, 0.02 × 3.", "The band gap is indirect, from the zone-boundary point k = (0.5, 0.5, 0.5) to Γ. Both edges of the gap belong to the majority spin. The least direct gap within one spin lies at Γ. Here k is in the reciprocal axes of the conventional cell."]}, "run_times": {"relaxation_and_ground_state": ["The learned potential PET-OMat, first guess at the structure, which DFT may not use (12 atoms): 13 s on 4 vCPUs (AMD EPYC).", "r²SCAN+U single point, 9 runs (spin-polarised): from 13 s (12 atoms, 72 k-points, light settings) to 44 s (12 atoms, 240 k-points) on 4 vCPUs (AMD EPYC), summing to 3.3 min.", "r²SCAN+U single point, 7 runs (spin-polarised): from 8 s (24 atoms, 32 k-points, light settings) to 29 s (24 atoms, 120 k-points) on 16 vCPUs, summing to 1.9 min.", "r²SCAN+U relaxation (12 atoms, 72 k-points, spin-polarised, 6 steps): 17 s on 16 vCPUs (AMD EPYC).", "r²SCAN+U single point with band energies, 2 runs (12 atoms, 240 k-points, spin-polarised): 19 s (bands at 31 k-points) and 30 s (bands at 121 k-points) on 16 vCPUs (AMD EPYC).", "Together these used 62 vCPU-minutes."]}}